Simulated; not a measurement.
{"formula": "Ba2PbWO6", "space_group": "C2/m", "property": "effective masses", "method": {"name": "r²SCAN without spin–orbit coupling or phonons, as the bare bands' conductivity masses, averaged over each edge's carriers at 300 K", "program": "The DFT code and BoltzTraP2 26.3.1", "known_error": "Without spin–orbit coupling, masses in compounds of Tl, Pb, Bi, Po or At can be far off, and in our tests on two lead chalcogenides were about four times the measured ones or more."}, "notes": ["A carrier's mass is the harmonic mean over directions.", "The distance to the next band is the least at one k-point, among the states within 0.1 eV of the edge.", "Spin–orbit coupling on its heavy atoms can change the masses markedly.", "Coordinates of k are in the reciprocal axes of the conventional cell.", "The remaining notes are on the crystal's structure and ground state.", "The gap in r²SCAN is typically 20 to 30% too narrow, by our tests.", "With spin–orbit coupling a gap in r²SCAN is usually too narrow, so it needn't be nearer the real one than the gap without."], "values": {"electron_mass_mₑ": 0.69, "electron_masses_by_direction_mₑ": {"at 9° from the normal to the ab plane": 0.56, "along b": 0.72, "at 9° from a": 0.86}, "electron_density_of_states_mass_mₑ": 0.89, "effective_density_of_conduction_states_at_300_K_per_cm3": 2.1e+19, "conduction_bottom_at": "zone-boundary point k = (1, 0, −0.5)", "distance_to_the_next_conduction_band_eV": 0.15, "hole_mass_mₑ": 0.49, "hole_masses_by_direction_mₑ": {"at 6° from c": 0.43, "at 6° from the normal to the bc plane": 0.48, "along b": 0.58}, "hole_density_of_states_mass_mₑ": 0.96, "effective_density_of_valence_states_at_300_K_per_cm3": 2.3e+19, "valence_top_at": "zone-boundary point k = (0.5, 0.5, 0)", "distance_to_the_next_valence_band_eV": 1.18}, "structure": {"cell": {"a": 10.465, "b": 6.044, "c": 6.206, "beta": 124.64}, "sites": [["Ba", "4i", 0.2469, 0, 0.7383], ["Pb", "2a", 0, 0, 0], ["W", "2d", 0, 0.5, 0.5], ["O", "4i", 0.286, 0, 0.2031], ["O", "8j", 0.048, 0.2753, 0.3355]], "relaxed_in": "r²SCAN", "starting_structure": "a calculated one, made by putting other elements into a structure from the Materials Project or the Crystallography Open Database and relaxing it with the learned potential PET-OMat"}, "ground_state": {"method": "r²SCAN", "program": "dft", "energy_above_hull_meV_per_atom": 62, "magnetic_order": "none"}, "run_times": {"this_property": ["r²SCAN single point with band energies (10 atoms, 60 k-points, bands at 100 k-points): 19 s on 4 vCPUs (Intel Xeon).", "r²SCAN single point with band energies, 4 runs (10 atoms, 60 k-points): from 5 s (bands at 266 k-points) to 15 s (bands at 320 k-points) on 16 vCPUs, summing to 43 s.", "BoltzTraP2, band interpolation and Boltzmann transport (10 atoms, 3 bands, 616 irreducible k-points): 6 s on 4 vCPUs (AMD EPYC).", "Together these used 13 vCPU-minutes."]}}